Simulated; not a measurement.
{"formula": "Rb2PaNp2Se6", "space_group": "C2/m", "property": "effective masses", "method": {"name": "r²SCAN+rVV10 without spin–orbit coupling or phonons, as the bare bands' conductivity masses, averaged over each edge's carriers at 300 K", "program": "The DFT code and BoltzTraP2 26.3.1"}, "notes": ["A carrier's mass is the harmonic mean over directions.", "The distance to the next band is the least at one k-point, among the states within 0.1 eV of the edge.", "A density-of-states mass is that of one band with both spins which would hold as many carriers.", "The moments are held in their order, which a real crystal may have lost at 300 K. Another order, even of nearly the same energy, can halve or double a heavy mass.", "Values are capped at 50 mₑ. A heavier mass is only rough, and the interpolation's noise can make it far too light.", "In reality an actinide's 5f bands are much changed by spin–orbit coupling and by correlation, which are left out, so the figures for any edge that is made of them are only a rough guide.", "Coordinates of k are in the reciprocal axes of the conventional cell.", "The remaining notes are on the crystal's structure and ground state.", "Few compounds of Pa have been made, so a missing competing phase is likelier than usual.", "A partly filled 5f shell has several states in r²SCAN, and a calculation can end in one that is up to 0.1 eV per atom above the lowest, with another gap and another ranking of the magnetic orders.", "The ground state's moments on protactinium and neptunium are the spins alone, without the orbital moments that spin–orbit coupling brings. The real moments on protactinium and neptunium, and their order, may be quite different, or they may vanish.", "r²SCAN puts the filled 5f levels of protactinium and neptunium too high and the empty ones too low, so the real gap may be much wider than r²SCAN's.", "With spin–orbit coupling a gap in r²SCAN+rVV10 is usually too narrow, so it needn't be nearer the real one than the gap without.", "r²SCAN+rVV10 can choose the wrong magnetic order, or give one to a crystal that really has none."], "caution": "Some of these results are doubtful; see the notes after them.", "structure": {"cell": {"a": 7.392, "b": 12.756, "c": 8.399, "beta": 107.14}, "sites": [["Rb", "4g", 0, 0.1687, 0], ["Pa", "2c", 0, 0, 0.5], ["Np", "4h", 0, 0.3336, 0.5], ["Se", "4i", 0.2571, 0, 0.3028], ["Se", "8j", 0.2296, 0.1635, 0.6972]], "relaxed_in": "r²SCAN+rVV10", "starting_structure": "a calculated one from the Alexandria database"}, "values": {"electron_mass_mₑ": 2.8, "electron_masses_by_direction_mₑ": {"at 2° from the normal to the bc plane": 1.7, "along b": 4.0, "at 2° from c": 4.1}, "electron_density_of_states_mass_mₑ": 2.8, "effective_density_of_conduction_states_at_300_K_per_cm3": 1.2e+20, "conduction_bottom_at": "zone-boundary point k = (0, 1, 0)", "distance_to_the_next_conduction_band_of_its_spin_eV": 0.0, "distance_to_the_conduction_bottom_of_the_other_spin_eV": 0.45, "hole_mass_mₑ": 36, "hole_masses_by_direction_mₑ": {"along a": 13, "along b": "over 50", "normal to the ab plane": "over 50"}, "hole_density_of_states_mass_mₑ": 12, "effective_density_of_valence_states_at_300_K_per_cm3": 1e+21, "valence_top_at": "Γ", "distance_to_the_next_valence_band_of_its_spin_eV": 0.43, "distance_to_the_valence_top_of_the_other_spin_eV": 1.99}, "ground_state": {"method": "r²SCAN+rVV10", "program": "dft", "energy_above_hull_meV_per_atom": 15, "magnetic_order": "ferromagnetic", "kind_of_order_is_decided_in_this_method": false}, "notes_on_the_results": {"notes": ["The valence band comes within 0.02 eV of its top at the zone-boundary point k = (0, 1, 0) too.", "Holes, whose edge lies at Γ: 12.6 mₑ along a, 230 along b and 1100 normal to the ab plane, with a harmonic mean of 35.6. Their band comes within 0.02 eV of that edge at the zone-boundary point k = (0, 1, 0), where the gap counts as direct. Their density-of-states mass, that of one band with both spins which would hold as many carriers as all their valleys do, is 12.0 mₑ. At the edge's own wavevector, the next band of its spin lies 0.48 eV lower. Among the states within 0.1 eV of the edge, that vertical distance falls to about 0.43 eV. The other spin's edge lies about 1.99 eV lower.", "HSE06 puts a band edge in another valley, so the masses may differ from these.", "The gap of these bands, 0.67 eV, is well under HSE06's, 1.81, so their edges may be other states than the real ones, or have other shapes.", "The remaining notes are on the crystal's structure and ground state.", "The magnetic order is undecided, since the lowest states are too close to rank with confidence.", "The gap depends on the order: in r²SCAN+rVV10 and on the same k-points, another state, with opposed spins and no net moment, has a gap that is 0.05 eV wider."], "on_the_method": {"known_error": "We have no test on magnets or on bands as narrow as its holes', whose masses depend strongly on the functional, and whose real carriers often hop as small polarons."}}, "run_times": {"this_property": ["r²SCAN+rVV10 single point with band energies, 6 runs (11 atoms, 100 k-points, spin-polarised): from 91 s (bands at 295 k-points) to 4.4 min (bands at 320 k-points) on 16 vCPUs, summing to 16 min.", "BoltzTraP2, band interpolation and Boltzmann transport (11 atoms, 9 bands, 580 irreducible k-points): 6 s on 4 vCPUs (Intel Xeon).", "Together these used 4.3 vCPU-hours."]}}